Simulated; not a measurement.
{"formula": "Sc3OsC4", "space_group": "C2/m", "property": "Seebeck coefficient against doping and temperature", "of": {"carriers": "electrons"}, "method": {"name": "Boltzmann equation at a constant relaxation time, on r²SCAN's bands with spin–orbit coupling", "program": "The DFT code and BoltzTraP2 26.3.1", "known_error": "In our tests on six undoped semimetals at 300 K, it had the wrong sign in four, and missed the measured coefficients by 9 to 177 μV/K. In later tests with the DFT code on ScAs and WSi₂, whose bands overlap by over 1 eV, it had the right signs, and missed their small coefficients by up to 7 μV/K. Our only test on a doped crystal whose bands overlap by over 0.1 eV in r²SCAN was Cu₃SbSe₄, which is really a semiconductor, and there it missed measured coefficients by up to 340 μV/K."}, "notes": ["Each mass is that of one parabolic band with as many electrons and the same conductivity or Seebeck coefficient. Those are of the electrons alone, and count the undoped crystal's own among them.", "The values without an axis are for grains of all orientations side by side. In so low a symmetry the axes are the conductivity's principal ones, which are found anew at each doping and temperature.", "While one sign of carrier conducts, the coefficient depends on how the relaxation time changes with energy, and not on its length. The second set of values has scattering in proportion to the density of states, which in doped crystals missed measurements by more, nearly always falling short, and sometimes had the wrong sign. Among undoped semimetals it had the measured sign in CoSi, NbP, NbAs, TaAs and ScAs, but on r²SCAN's bands not in Fe₂VAl.", "Doping only moves the Fermi level in the static crystal's bands, which is crude at 10²¹ per cm³. Phonon drag and polarons are left out, and whether the crystal can be so doped or so heated isn't calculated."], "caution": "Some of these results are doubtful; see the notes after them.", "values": {"net_doping_per_cm3": [1e+18, 1e+19, 1e+20, 1e+21], "seebeck_coefficient_microvolt_per_K": {"300 K": [15, 15, 15, 13], "600 K": [23, 23, 23, 20], "900 K": [24, 24, 24, 23]}, "seebeck_coefficient_with_scattering_by_density_of_states_microvolt_per_K": {"300 K": [-10, -10, -10, 10], "600 K": [4, 4, 5, 22], "900 K": [16, 16, 17, 29]}, "seebeck_coefficient_by_axis_microvolt_per_K": {"best conducting": {"300 K": [16, 16, 16, 16], "600 K": [26, 26, 26, 25], "900 K": [29, 29, 29, 30]}, "second": {"300 K": [2, 2, 3, 6], "600 K": [1, 1, 2, 1], "900 K": [-5, -5, -5, -6]}, "third": {"300 K": [30, 30, 29, 12], "600 K": [37, 37, 37, 25], "900 K": [37, 37, 37, 33]}}, "conductivity_over_relaxation_time_1e18_per_ohm_m_s": {"300 K": [140, 140, 130, 120], "600 K": [140, 140, 130, 120], "900 K": [140, 140, 140, 130]}, "conductivity_over_relaxation_time_by_axis_1e18_per_ohm_m_s": {"best conducting": {"300 K": [270, 270, 270, 230], "600 K": [270, 270, 260, 240], "900 K": [270, 270, 270, 240]}, "second": {"300 K": [79, 79, 79, 75], "600 K": [78, 78, 77, 76], "900 K": [77, 77, 77, 77]}, "third": {"300 K": [59, 59, 58, 46], "600 K": [61, 61, 60, 52], "900 K": [64, 64, 63, 57]}}, "undoped_seebeck_coefficient_microvolt_per_K": {"300 K": 15, "600 K": 23, "900 K": 24}, "undoped_seebeck_coefficient_with_scattering_by_density_of_states_microvolt_per_K": {"300 K": -10, "600 K": 4, "900 K": 16}, "undoped_seebeck_coefficient_by_axis_microvolt_per_K": {"best conducting": {"300 K": 16, "600 K": 26, "900 K": 29}, "second": {"300 K": 2, "600 K": 1, "900 K": -5}, "third": {"300 K": 30, "600 K": 37, "900 K": 37}}, "undoped_conductivity_over_relaxation_time_1e18_per_ohm_m_s": {"300 K": 140, "600 K": 140, "900 K": 140}, "undoped_conductivity_over_relaxation_time_by_axis_1e18_per_ohm_m_s": {"best conducting": {"300 K": 270, "600 K": 270, "900 K": 270}, "second": {"300 K": 79, "600 K": 78, "900 K": 77}, "third": {"300 K": 59, "600 K": 61, "900 K": 64}}, "undoped_carriers_of_each_sign_per_cm3": {"300 K": 1.3e+21, "600 K": 1.4e+21, "900 K": 1.6e+21}, "fermi_level_above_the_conduction_band_bottom_eV": {"300 K": [0.5, 0.5, 0.51, 0.57], "600 K": [0.5, 0.5, 0.51, 0.57], "900 K": [0.5, 0.5, 0.51, 0.56]}, "conductivity_mass_in_electron_masses": {"300 K": [0.7, 0.7, 0.71, 0.79], "600 K": [0.74, 0.75, 0.75, 0.84], "900 K": [0.84, 0.84, 0.85, 0.95]}, "seebeck_mass_in_electron_masses": {"300 K": [0.58, 0.58, 0.57, 0.69], "600 K": [0.74, 0.74, 0.75, 0.89], "900 K": [0.85, 0.85, 0.86, 0.93]}, "overlap_of_these_bands_eV": 0.99}, "structure": {"cell": {"a": 12.795, "b": 4.465, "c": 6.703, "beta": 105.2}, "sites": [["Sc", "2a", 0, 0, 0], ["Sc", "2c", 0, 0, 0.5], ["Sc", "4i", 0.3079, 0, 0.4036], ["Sc", "4i", 0.3104, 0, 0.9056], ["Os", "4i", 0.4996, 0, 0.2648], ["C", "8j", 0.1276, 0.1613, 0.3151], ["C", "8j", 0.1287, 0.1608, 0.813]], "relaxed_in": "r²SCAN", "starting_structure": "a measured one from the Crystallography Open Database"}, "ground_state": {"method": "r²SCAN", "program": "dft", "energy_above_hull_meV_per_atom": 0, "magnetic_order": "none"}, "notes_on_the_results": {"notes": ["The undoped crystal's own electrons and holes change the coefficient by 10 μV/K or more up to 10²¹ per cm³ at 300 K, up to 10²¹ at 600 K and up to 10²¹ at 900 K, and the second set's often at heavier doping and lower temperature too. Those values, of which some even have their sign reversed, hang on the overlap, and on giving electrons and holes the same relaxation time. r²SCAN can close a real gap. HSE06 gives these bands no gap.", "The bands have an overlap of 0.99 eV, against an overlap of 1.03 eV without spin–orbit coupling. A narrow gap or an overlap can change much with the method, and these results with it.", "Within 0.3 eV of their bottom, the conduction bands have minima at the zone-boundary point k = (1, 0, −0.5) (one valley) and at the zone-boundary point k = (1, 0, 0) (one valley, 0.16 eV higher). Here k is in the reciprocal axes of the conventional cell. Valleys with a barrier of under 15 meV between them count as one.", "BoltzTraP2 interpolated the bands from 590 k-points that symmetry leaves distinct, and misses further points in and around the overlap by about 10 meV.", "If the real crystal has a gap, even HSE06 may leave it too narrow or closed, since the structure was relaxed without one, which can move the bonds that set it.", "The undoped values hang on the overlap, and the coefficient above all on the assumption that electrons and holes have the same relaxation time. At 300 K the two sets disagree even in its sign, so the bands alone don't settle it.", "No doping that was calculated gives the coefficient the carriers' own sign, so they have no power factor."]}, "run_times": {"this_property": ["r²SCAN+SOC single point with band energies, 4 runs (16 atoms, 288 k-points): from 48 s (bands at 64 k-points) to 2.7 min (bands at 267 k-points) on 16 vCPUs (Intel Xeon), summing to 6.3 min.", "BoltzTraP2, band interpolation and Boltzmann transport (16 atoms, 13 bands, 590 irreducible k-points): 10 s on 4 vCPUs (AMD EPYC).", "BoltzTraP2, band interpolation and search for valleys (16 atoms, 13 bands, 590 irreducible k-points): 5 s on 4 vCPUs (AMD EPYC).", "Together these used 1.7 vCPU-hours."]}}